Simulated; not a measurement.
{"material": "amorphous B₃₇N₃₁Si₁₇H₁₅ at 2.636 g/cm³", "nominal_atomic_percent": {"B": 37.0, "H": 15.0, "N": 31.0, "Si": 17.0}, "how_its_cells_were_made": "Learned potentials (NEPs) cooled 6 melts of about 113 atoms (starting temperature 3500 to 3800 K) at 7.7 to 8.3 K/ps, at the stated density. Of several coolings of each, the amorphous one of lowest energy was annealed by the learned potential PET-MAD. The amorphous ones were 2 from NEP89 and 1 from the NEP fitted to PBEsol. VASP, in r²SCAN+rVV10 without spin, then relaxed each glass's atoms at 0 K. Springs hindered gas molecules from forming while it was hot. The density is an input. So fast a quench leaves far more dangling bonds than a real film has, and the composition may really crystallise or unmix.", "cells": 3, "density": {"method": "It's an input.", "g_per_cm3": 2.64}, "pressure": {"method": "The static pressure at that density, in r²SCAN+rVV10 by our DFT code.", "known_error": "It was within 1.5 GPa of VASP's in 19 films. It depends on the quench, and isn't a prediction of a deposited film's stress.", "gpa": 6.9}, "thermal_conductivity": {"method": "Calculated by the harmonic theory of Allen and Feldman, in r²SCAN+rVV10 without spin, by our plane-wave PAW DFT code. That relaxed each cell's atoms again at its volume, to 0.003 eV/Å, and found its force constants by perturbation theory, at 500 eV and the k-point (¼, ¼, ¼). They were interpolated to 4×4×4 wavevectors, with the long-ranged forces of the Born charges. Those forces are left out in cells 2 and 3, and the levels there are smeared by 0.05 eV. A mode's diffusivity sums its couplings to the others by the heat flux, and we gave that sum's delta function a Gaussian's standard deviation of 2 meV, which is four spacings of the lower half of the modes. The modes have Bose–Einstein statistics, and the structure is frozen at every temperature. Anharmonicity, the long free paths of sound waves, any electrons' heat and a film's interfaces are left out.", "known_error": "It failed its check, and can read far too low. For 17 films of silicon nitride, silicon and carbon at room temperature, it gave a median 0.7 of the measured value, and 0.4 to 1.0 for eight in ten. It told them apart no better than one constant does. Hydrogenated silicon came out at a third of the measured value, and a bulk diamond-like carbon at under a tenth. Three carbon films read 0.8 to 1.5 at room temperature, and 0.4 to 0.9 at 100 K.", "numerical_tests": "In tests on ten networks' cells, more k-points moved the value at 300 K by 1% or less, and the Born charges' forces by up to 3%. Twice the atoms raised silicon's by 11%. VASP's force constants, with our own sum, agreed within about 1% in one cell.", "cautions": ["Some of these results are doubtful; see the notes after them."], "at_300_k_w_per_m_k": 1.21, "its_standard_error_over_the_cells": 0.01, "by_cell_at_300_k_w_per_m_k": {"1": 1.21, "2": 1.18, "3": 1.23}, "thermal_diffusivity_at_300_k_mm2_per_s": 0.535, "by_temperature_w_per_m_k": {"100 K": 0.407, "150 K": 0.67, "200 K": 0.892, "250 K": 1.07, "300 K": 1.21, "400 K": 1.4, "500 K": 1.53, "600 K": 1.61}, "notes_on_the_results": {"cautions": ["In every cell, halving or doubling the Gaussian changes the value at 100 K by 15 to 22%.", "Cell 2: Its response to a field was very uneven, or off by over 10% by the program's estimate, so it was run again without the field.", "Cell 3: Its response to a field was very uneven, or off by over 10% by the program's estimate, so it was run again without the field."]}}, "minimum_thermal_conductivity": {"method": "Cahill and Pohl's formula, for comparison, with the speeds of sound from Voigt's averages of VASP's r²SCAN+rVV10 elastic constants. For those a learned potential proposed how the ions follow a strain.", "known_error": "For 17 films, the value at 300 K was a median 0.75 of the measured one, and 0.55 to 1.5 for eight in ten. It told them apart no better than one constant does.", "longitudinal_and_transverse_speeds_km_per_s": [10.7, 6.19], "at_300_k_w_per_m_k": 1.8, "at_high_temperature_w_per_m_k": 3.1}, "thermodynamics": {"method": "Our harmonic sums over the same r²SCAN+rVV10 modes of our DFT code, at constant volume.", "known_error": "They weren't checked against measurements. They leave out anharmonicity, expansion, the glass transition and the configurational entropy.", "heat_capacity_j_per_g_k": {"100 K": 0.18, "150 K": 0.356, "200 K": 0.537, "250 K": 0.706, "300 K": 0.858, "400 K": 1.1, "500 K": 1.28, "600 K": 1.41}, "vibrational_entropy_at_300_k_j_per_k_and_mole_of_atoms": 7.86, "zero_point_energy_mev_per_atom": 145.0}, "vibrations": {"method": "Our sums over the same harmonic r²SCAN+rVV10 modes and Allen–Feldman diffusivities of our DFT code, with the cells pooled. A participation ratio is 1 where all atoms share a mode's energy equally.", "known_error": "They weren't checked against measurements. In four cells of various glasses, VASP's wavenumbers agreed within about 5 cm⁻¹ (root mean square). So small a cell describes the lowest band poorly, and overstates a localised mode's participation ratio.", "columns": ["per cent of the modes", "their mean diffusivity in mm²/s", "per cent of the conductivity at 300 K", "their mean participation ratio at Γ", "per cent of the infrared intensity at Γ, by the Born charges of cell 1"], "by_wavenumber_per_cm": {"0 to 200": [5.8, 1.097, 25.2, 0.21, 0.8], "200 to 400": [17.2, 0.627, 37.4, 0.33, 4.1], "400 to 600": [18.8, 0.466, 22.9, 0.39, 7.3], "600 to 800": [16.8, 0.325, 9.8, 0.33, 11.1], "800 to 1000": [15.5, 0.208, 3.5, 0.24, 18.7], "1000 to 1200": [11.8, 0.127, 0.9, 0.17, 22.7], "1200 to 1400": [7.7, 0.102, 0.3, 0.11, 19.8], "1400 to 1600": [1.2, 0.044, 0.0, 0.05, 5.3], "1600 to 1800": [0.3, 0.0, 0.0, 0.01, 0.2], "1800 to 2000": [0.6, 0.01, 0.0, 0.01, 4.0], "2000 to 2200": [1.3, 0.002, 0.0, 0.01, 0.2], "2200 to 2400": [0.8, 0.001, 0.0, 0.01, 1.1], "2400 to 2600": [1.2, 0.001, 0.0, 0.01, 2.1], "2600 to 2800": [0.5, 0.0, 0.0, 0.01, 0.8], "2800 to 3000": [0.1, 0.0, 0.0, 0.01, 0.1], "3000 to 3200": [0.2, 0.002, 0.0, 0.01, 1.3], "3200 to 3400": [0.3, 0.0, 0.0, 0.01, 0.5]}}, "notes_on_the_results": {"remarks": ["3 of the 6 melts ended with crystallites or stacked layers, and are left out."]}, "run_times": ["r²SCAN+rVV10 relaxation, perturbation theory with a field and Allen–Feldman sums in our DFT code, 3 runs (113 atoms): 457 to 588 s each on 16 vCPUs (AMD EPYC).", "r²SCAN+rVV10 relaxation, perturbation theory and Allen–Feldman sums in our DFT code, 2 runs (113 atoms): 403 to 504 s each on 16 vCPUs (AMD EPYC)."]}